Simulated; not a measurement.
{"formula": "AlVO4", "space_group": "C2/m", "property": "doping limits", "method": {"name": "r²SCAN supercells of the charged native defects, at one k-point, corrected for their size, and set against HSE06's band edges", "program": "VASP 6.6.1, with our DFT code for the band edges and the permittivity, and pydefect 0.10.1 for the correction", "known_error": "Where two crystals' limits differed by 0.75 eV or more, the one with the lower value had reached the higher measured carrier density in 26 of 26 p-type pairs, mostly against three oxides, and 36 of 47 n-type ones, and in wide gaps the limits can be too hopeful by 0.7 eV or more."}, "notes": ["The limits are from vacancies of Al, V and O; interstitial Al, V and O; the antisites O on Al, O on V, Al on O, V on O, V on Al and Al on V. Of the sites of O, only three were calculated. Net charges are in brackets, with any spin. With its electrons paired, each is taken at its usual charges, or, if it has none, at growing charges of both signs, up to one that is too great for it, and beyond 4 only as far as its ions' full charges lead. Unpaired electrons are tried where one of those states has a level for them. A listed state needn't be the defect's stable one anywhere in the gap, and at a high charge may include carriers that the host traps beside it. The supercell has 96 atoms, and its images lie 9.6 Å apart. There, at one mean-value k-point, away from Γ, VASP relaxed 136 defect structures with PBEsol, and then, with r²SCAN, each defect's best at each charge that it held. A relaxation stops, often at its first step in the second functional, once it is predicted to gain under 4 meV more in the first or 8 meV in the second, and that gain is counted. One that runs out of steps may have up to 50 meV left. The size correction (after Kumagai and Oba) uses a static permittivity of 11 to 32 by axis.", "A limit is the Fermi level at which the first of these native defects costs nothing, and says nothing of whether a dopant dissolves or is shallow.", "Aligned by the mean electrostatic potential, HSE06's valence-band top lies 0.72 eV below r²SCAN's, and its conduction-band bottom 0.48 eV above r²SCAN's, whose gap is 2.68 eV with the supercell's settings. HSE06 can make a gap this wide too narrow, and both limits too hopeful. In our tests the limits were up to 0.7 eV too hopeful in main-group oxides and nitrides, and the gaps fell shortest in salts, while those of titanates and a tantalate were about right. The chemical potentials are bounded by the crystal's competing phases, calculated in our DFT code with r²SCAN at 0 K, and by O₂ at 1000 K and 1 bar, with free energies from CODATA and the NIST-JANAF tables. Any lower form of its own formula is ignored.", "The remaining notes are on the crystal's structure and ground state.", "In our tests on thirteen oxides of pentavalent V, the gap in r²SCAN was from 13% narrower than the measured one to 30% wider, and more often wider."], "caution": "Some of these results are doubtful; see the notes after them.", "structure": {"cell": {"a": 11.665, "b": 3.601, "c": 6.372, "beta": 107.87}, "sites": [["Al", "4i", 0.2053, 0, 0.3179], ["V", "4i", 0.1012, 0, 0.7386], ["O", "4i", 0.0515, 0, 0.3465], ["O", "4i", 0.1405, 0, 0.0088], ["O", "4i", 0.2616, 0, 0.6476], ["O", "4i", 0.3667, 0, 0.3027]], "relaxed_in": "r²SCAN", "starting_structure": "a calculated one from the Alexandria database"}, "values": {"host_band_gap_eV": 3.87, "p_type_limit_above_valence_band_eV": 1.94, "n_type_limit_below_conduction_band_eV": 0.0, "growth_for_these_limits": "the best for each doping", "are_only_lower_bounds": true}, "ground_state": {"method": "r²SCAN", "program": "our DFT code", "energy_above_hull_meV_per_atom": 11, "magnetic_order": "none"}, "notes_on_the_results": {"notes": ["p-type limit: 1.94 eV, counted from the valence-band top into the gap. With the Fermi level there, V on Al (2+) costs nothing. This is in the growth that favours p-type doping most, with chemical potentials, counted from the elements at 0 K, of −6.62 eV for Al, −6.06 eV for V and −1.10 eV for O, in equilibrium with O₂ gas at 1000 K and 1 bar and solid Al₂O₃ from the Materials Project.", "In that growth, with the Fermi level at the valence-band top, the formation energies, in the order in which the donors would pin it, are −3.88 eV for V on Al (2+), −1.59 eV for V on Al (+, spin 1/2), −3.11 eV for the O vacancy (2+), −6.91 eV for V on O (6+, spin 1/2), −5.68 eV for Al on O (5+), −7.79 eV for V on O (7+), −4.16 eV for interstitial V (4+, spin 1/2), −4.90 eV for interstitial V (5+), −3.78 eV for Al on O (4+, spin 1/2), −2.78 eV for interstitial Al (3+), −4.51 eV for V on O (5+, spin 1), −2.67 eV for V on O (4+, spin 1/2), −0.64 eV for the O vacancy (+, spin 1/2), −0.46 eV for interstitial Al (2+, spin 1/2), −0.50 eV for V on O (3+), −0.30 eV for Al on O (3+), 1.64 eV for Al on O (2+, spin 1/2), 2.08 eV for V on O (2+, spin 1/2), 7.32 eV for O on V (2+, spin 3/2), 4.98 eV for Al on O (+), 5.34 eV for V on O (+), 7.41 eV for O on Al (+) and 8.07 eV for O on V (+, spin 1). V on Al (2+) has 5 O at 1.67 to 1.94 Å, where Al had 6 O at 1.84 to 2.00 Å (of which 1 O is now 2.25 Å away).", "n-type limit: 0.00 eV, counted from the conduction-band bottom into the gap, and so inside the band. Only with the Fermi level there would Al on V (2−) cost nothing. In a gap this wide, the error in that edge leaves it open whether n-type doping is hindered. This is in the growth that favours n-type doping most, with chemical potentials, counted from the elements at 0 K, of −5.54 eV for Al, −4.25 eV for V and −1.82 eV for O, in equilibrium with solid Al₂O₃ from the Materials Project and solid V₆O₁₃ from the Materials Project.", "In that growth, with the Fermi level at the conduction-band bottom, the formation energies, in the order in which the acceptors would pin it, are 0.01 eV for Al on V (2−), 0.35 eV for the Al vacancy (3−), 0.56 eV for interstitial O (2−), 4.55 eV for the V vacancy (5−), 3.96 eV for the V vacancy (4−, spin 1/2), 2.66 eV for the Al vacancy (2−, spin 1/2), 4.06 eV for O on Al (3−), 6.84 eV for O on V (5−), 5.52 eV for O on V (4−, spin 1/2), 1.57 eV for Al on V (−, spin 1/2), 5.29 eV for the V vacancy (3−, spin 1), 6.81 eV for O on V (3−), 5.45 eV for O on Al (2−, spin 1/2), 3.04 eV for interstitial O (−, spin 1/2), 6.93 eV for the V vacancy (2−, spin 3/2), 6.98 eV for O on V (2−, spin 1/2), 6.37 eV for the V vacancy (−), 7.56 eV for O on Al (−) and 8.98 eV for O on V (−). Where a defect costs more at a greater charge, by these energies it never takes that charge with the Fermi level in the gap. Al on V (2−) has 4 O at 1.70 to 1.91 Å, where V had 4 O at 1.64 to 1.87 Å.", "O on Al (3+), O on Al (2+) and O on V (3+) are left out, since each doesn't hold that charge here, and takes electrons from the valence band or from distant atoms. O on Al (5−), O on Al (4−), O on V (7−), O on V (6−), Al on O (−) and V on O (−) are left out, since each doesn't hold that charge here, and gives electrons to the conduction band or to distant atoms. Whether a defect holds a charge was tested only in PBEsol or r²SCAN, so a state that is left out might be held with the Fermi level between r²SCAN's band edge and HSE06's. The n-type limit lies beyond r²SCAN's own band edge, so such a state could pin the Fermi level sooner. A hole or an electron in a wide orbital that is made of a band's own states is taken to move with that band's edge from r²SCAN to HSE06. The formation energies above include that change, which is 0.95 eV for Al on O (3+) and 0.95 eV for O on V (5−).", "A self-trapped electron in the perfect crystal, which isn't counted here, costs nothing with the Fermi level 0.48 eV below the conduction-band bottom, so by this method it pins the Fermi level there first.", "A separate study of V on Al found a state at a charge of −1 that isn't counted here. In the same growth it would put the n-type limit at 0.55 eV, so the one that is given may be too hopeful.", "The remaining notes are on the crystal's structure and ground state.", "The crystal lies 11 meV per atom above another structure of this formula, one from the Materials Project in space group P-1."]}, "run_times": {"this_property": ["Our DFT code, r²SCAN single point (12 atoms, 80 k-points): 7 s on 4 vCPUs (Intel Xeon).", "Our DFT code, HSE06 single point with band energies (12 atoms, 80 k-points, bands at 8 k-points): 76 s on 16 vCPUs (Intel Xeon).", "Our DFT code, r²SCAN single point with band energies (12 atoms, 196 k-points, bands at 4 k-points): 13 s on 4 vCPUs (Intel Xeon).", "Our DFT code, r²SCAN DFPT Γ-point phonons, permittivity and Born charges with their ground state (12 atoms, 120 k-points, further k-points of its own for the field's response): 20 s on 16 vCPUs (AMD EPYC).", "pydefect, finite-size charge corrections, 190 runs: 2 to 4 s each on 4 vCPUs, summing to 8.2 min.", "Its runs, timed or not, include those on the perfect crystal, and any on an element, but not those behind its hull of competing phases."]}}